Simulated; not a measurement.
{"formula": "Ba3Zn", "space_group": "P4/mmm", "property": "relaxed structure and formation energy", "method": {"name": "r²SCAN", "program": "dft", "known_error": "On alloys and other crystals with few anions or none in our tests, it missed measured formation enthalpies by 0.05 eV per atom and volumes by 1.5% on average. Its competing phases and elements may have used any of our builds. Put on one zero, their energies agreed within 0.13 meV per atom in nine of ten, but about one magnetic run in fifty ended in another state."}, "notes": ["A learned potential took the relaxation's first steps, and DFT finished it. No distortion of lower symmetry was looked for, except any that an order of spins or orbitals brings, so the crystal may be unstable against one.", "The states at the Fermi level are averaged over about 0.1 eV.", "A label such as Ba1 counts that element's sites, in the structure's order."], "caution": "Some of these results are doubtful; see the notes after them.", "values": {"formation_energy_eV_per_atom": null, "energy_above_hull_meV_per_atom": null, "cohesive_energy_eV_per_atom": 2.0, "band_gap_eV": 0.0, "states_at_fermi_level_per_eV_per_atom": 0.81, "unenhanced_sommerfeld_coefficient_mJ_per_K2_per_mol_of_atoms": 1.91, "density_g_per_cm3": 4.01, "volume_Å3_per_atom": 49.39, "magnetic_order": "antiferromagnetic", "kind_of_order_is_decided_in_this_method": true, "net_moment_μB_per_formula_unit": 0.0, "dimensions_of_bonding": 3, "is_polar": false, "nearest_neighbours_Å": {"Ba–Zn": 3.52, "Ba–Ba": 3.85}, "neighbours": {"Ba1": "12 Ba (4 at 4.16 and 8 at 4.79 Å) [distorted cuboctahedron]", "Ba2": "4 Zn at 3.52 Å and 9 Ba (1 at 3.85, 4 at 4.16 and 4 at 4.79 Å)", "Zn": "8 Ba at 3.52 Å [cube]"}, "lowest_mixture_of_other_formulas": [{"formula": "Ba2Zn", "space_group": "I4/mmm", "share_of_atoms": 0.75, "formation_energy_eV_per_atom": null, "structure_is_from": "the Materials Project"}, {"formula": "Ba", "share_of_atoms": 0.25}], "energy_above_that_mixture_meV_per_atom": null}, "structure": {"cell": {"a": 4.164, "c": 11.394}, "sites": [["Ba", "1a", 0, 0, 0], ["Ba", "2h", 0.5, 0.5, 0.3311], ["Zn", "1b", 0, 0, 0.5]], "relaxed_in": "r²SCAN", "before_relaxation": {"source": "a calculated one from the Alexandria database", "space_group": "P4/mmm", "cell": {"a": 4.22, "c": 10.953}, "sites": [["Ba", "1a", 0, 0, 0], ["Ba", "2h", 0.5, 0.5, 0.3242], ["Zn", "1b", 0, 0, 0.5]]}}, "notes_on_the_results": {"notes": ["The hull is built from a list of measured and predicted phases of these elements, in the same method. Most of those were relaxed by a learned potential and then loosely by DFT, which in a few left the potential's cell as it was. Unlike the crystal, the competing phases and elements weren't searched for opposed orders of spins that no one atom holds, which could lower some of them.", "The formation energy is relative to bcc Ba and hcp Zn. The magnetic state that is counted for Ba may not be the lowest in this method, and a lower one would raise the formation energy.", "Another structure of this formula, one built by analogy with a form of Ca₃Zn, in space group Cmcm, lies 31 meV per atom above the crystal.", "The relaxed crystal is itself among the listed phases, one from Alexandria.", "Each spin is spread over several atoms or lies between them. The spin density's absolute value adds up to 1.22 μB per formula unit, and the moments within atomic spheres, without their signs, to 0.08. The state that counts as parallel spins has a net moment of 0.06 μB per formula unit, though part of that state's own spin density is opposed, so that its absolute value adds up to 1.50. DFT often gives a metal weak moments that the real one lacks, so this one's may not be real.", "Against the structure on which the magnetic orders were first compared, the lowest one's relaxation strains the crystal by up to 2.1%."]}, "run_times": {"relaxation_and_ground_state": ["The learned potential PET-MAD, first guess at the structure, which DFT may not use (4 atoms): 15 s on 4 vCPUs (Intel Xeon).", "r²SCAN single point, 11 runs: from 6 s (4 atoms, 196 k-points, light settings) to 44 s (8 atoms, 128 k-points, spin-polarised, light settings) on 4 vCPUs (AMD EPYC), summing to 3.5 min.", "r²SCAN relaxation (4 atoms, 196 k-points, spin-polarised, 6 steps): 35 s on 4 vCPUs (AMD EPYC).", "r²SCAN relaxation, 2 runs (4 atoms, 1,024 k-points): 11 s (4 steps) and 30 s (spin-polarised, 3 steps) on 16 vCPUs (AMD EPYC).", "r²SCAN single point, 9 runs (spin-polarised): from 7 s (4 atoms, 100 k-points, light settings) to 3.1 min (8 atoms, 512 k-points) on 4 vCPUs (Intel Xeon), summing to 12 min.", "r²SCAN relaxation, 2 runs (8 atoms, spin-polarised): 41 s (98 k-points, 5 steps) and 5.0 min (512 k-points, 4 steps) on 4 vCPUs (Intel Xeon).", "r²SCAN single point with band energies (8 atoms, 512 k-points, bands at 75 k-points, spin-polarised): 3.7 min on 4 vCPUs (Intel Xeon).", "Together these used 1.9 vCPU-hours."]}}